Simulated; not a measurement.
{"formula": "Mg30CoFeO32", "space_group": "P4/mmm", "property": "relaxed structure and formation energy", "method": {"name": "r²SCAN+U (U = 2.3 eV on Co and 2.5 eV on Fe)", "program": "dft", "known_error": "On oxides and halides with a U in our tests, it missed measured formation enthalpies by 0.03 eV per atom and volumes by 1% on average. Its competing phases and elements may have used any of our builds. Put on one zero, their energies agreed within 0.13 meV per atom in nine of ten, but about one magnetic run in fifty ended in another state."}, "notes": ["A learned potential took the relaxation's first steps, and DFT finished it. No distortion of lower symmetry was looked for, except any that an order of spins or orbitals brings, so the crystal may be unstable against one.", "The hull is built from a list of measured and predicted phases of these elements, in the same method. Most of those were relaxed by a learned potential and then loosely by DFT, which in a few left the potential's cell as it was.", "The energies of the metals with a U, and of O₂, F₂ and Cl₂, each have a shift that is fitted to measured formation enthalpies.", "A label such as Mg1 counts that element's sites, in the structure's order.", "The formation energy is relative to hcp Mg, Co's fitted energy, Fe's fitted energy and O₂'s fitted energy.", "In our tests on oxides, the gap in r²SCAN with a U missed measured ones by 0.5 eV on average, and was about as often too wide as too narrow.", "r²SCAN+U can choose the wrong magnetic order, or give one to a crystal that really has none."], "caution": "Some of these results are doubtful; see the notes after them.", "values": {"formation_energy_eV_per_atom": -2.938, "energy_above_hull_meV_per_atom": 6, "band_gap_eV": 2.33, "density_g_per_cm3": 3.77, "volume_Å3_per_atom": 9.34, "magnetic_order": "ferrimagnetic", "kind_of_order_is_decided_in_this_method": false, "net_moment_μB_per_formula_unit": 1.0, "dimensions_of_bonding": 3, "is_polar": false, "nearest_neighbours_Å": {"Mg–O": 2.05, "Co–O": 2.13, "Fe–O": 2.13}, "neighbours": {"Mg1, Mg2, Mg3, Mg4, Mg5, Mg6, Mg7 and Mg8": "6 O at 2.05 to 2.11 Å [MgO₆ octahedron]", "Co": "6 O at 2.13 Å [CoO₆ octahedron]", "Fe": "6 O (4 at 2.13 and 2 at 2.16 Å) [FeO₆ octahedron]", "O1 and O5": "5 Mg at 2.08 to 2.11 Å and 1 Co at 2.13 Å", "O2 and O7": "5 Mg at 2.05 to 2.11 Å and 1 Fe at 2.13 to 2.16 Å", "O3, O4, O6 and O8": "6 Mg at 2.10 to 2.11 Å"}, "shortest_distances_of_other_pairs_Å": {"Mg–Co": 2.97, "Mg–Mg": 2.97, "Mg–Fe": 2.98}, "lowest_mixture_of_other_formulas": [{"formula": "MgO", "space_group": "Fm-3m", "share_of_atoms": 0.875, "formation_energy_eV_per_atom": -3.047, "structure_is_from": "the Materials Project"}, {"formula": "Mg3CoO4", "space_group": "Pm-3m", "share_of_atoms": 0.062, "formation_energy_eV_per_atom": -2.597, "structure_is_from": "the Materials Project"}, {"formula": "MgFe2O4", "space_group": "P4_122", "share_of_atoms": 0.055, "formation_energy_eV_per_atom": -2.111, "structure_is_from": "the Materials Project"}, {"formula": "Co", "share_of_atoms": 0.008}], "energy_above_that_mixture_meV_per_atom": 6}, "structure": {"cell": {"a": 8.419, "c": 8.431}, "sites": [["Mg", "1a", 0, 0, 0], ["Mg", "1c", 0.5, 0.5, 0], ["Mg", "2e", 0, 0.5, 0.5], ["Mg", "2f", 0, 0.5, 0], ["Mg", "4j", 0.25, 0.25, 0], ["Mg", "4k", 0.2493, 0.2493, 0.5], ["Mg", "8s", 0.25, 0, 0.25], ["Mg", "8t", 0.25, 0.5, 0.2495], ["Co", "1b", 0, 0, 0.5], ["Fe", "1d", 0.5, 0.5, 0.5], ["O", "2g", 0, 0, 0.2471], ["O", "2h", 0.5, 0.5, 0.2434], ["O", "4i", 0, 0.5, 0.2497], ["O", "4l", 0.25, 0, 0], ["O", "4m", 0.2526, 0, 0.5], ["O", "4n", 0.2491, 0.5, 0], ["O", "4o", 0.2466, 0.5, 0.5], ["O", "8r", 0.2499, 0.2499, 0.2505]], "relaxed_in": "r²SCAN+U (U = 2.3 eV on Co and 2.5 eV on Fe)", "before_relaxation": {"source": "a calculated one from the Materials Project", "space_group": "P4/mmm", "cell": {"a": 8.535, "c": 8.497}, "sites": [["Mg", "1a", 0, 0, 0], ["Mg", "1c", 0.5, 0.5, 0], ["Mg", "2e", 0, 0.5, 0.5], ["Mg", "2f", 0, 0.5, 0], ["Mg", "4j", 0.25, 0.25, 0], ["Mg", "4k", 0.2495, 0.2495, 0.5], ["Mg", "8s", 0.2498, 0, 0.2509], ["Mg", "8t", 0.2487, 0.5, 0.25], ["Co", "1b", 0, 0, 0.5], ["Fe", "1d", 0.5, 0.5, 0.5], ["O", "2g", 0, 0, 0.2494], ["O", "2h", 0.5, 0.5, 0.2493], ["O", "4i", 0, 0.5, 0.2488], ["O", "4l", 0.2498, 0, 0], ["O", "4m", 0.2525, 0, 0.5], ["O", "4n", 0.2504, 0.5, 0], ["O", "4o", 0.2439, 0.5, 0.5], ["O", "8r", 0.2501, 0.2501, 0.25]]}}, "notes_on_the_results": {"notes": ["Through its 6 O, each Mg shares edges with 10 to 12 Mg, 0 to 1 Co and 0 to 1 Fe, and corners with 2 to 6 Mg (Mg–O–Mg 177 to 180°), 0 to 2 Co and 0 to 2 Fe. Through its 6 O, Co shares edges with 12 Mg, and corners with 6 Mg. Through its 6 O, Fe shares edges with 12 Mg, and corners with 6 Mg.", "The lowest calculated mixture of competing phases rests on the fitted energy of Co, with which that metal's compounds are usually off by 0.1 eV for each of its atoms, and seldom by over 0.3. Alloys and other metal-rich compounds of Co are left out in r²SCAN+U, and one of them might lower the mixture.", "The magnetic order is undecided, since the lowest states are too close to rank with confidence.", "Occupations of the d shells' natural orbitals, out of 1 for each spin, with U = 2.3 eV on Co and 2.5 eV on Fe: Co, majority 1.00 × 5 and minority 0.99 × 2, 0.13 × 2, 0.05; Fe, majority 1.00 × 5 and minority 0.99, 0.13, 0.11, 0.04 × 2.", "The electrons with a U may settle in several states, and this is the lowest that a search found in this cell. The orbitals with a U have less symmetry than the starting structure, and the atoms were free to follow.", "Whether the band gap is direct is left open, since the calculated cell is nearly 32 copies of a smaller one, whose bands it folds together."]}, "run_times": {"relaxation_and_ground_state": ["The learned potential PET-OMat, first guess at the structure, which DFT may not use (64 atoms): 11 s on 4 vCPUs (AMD EPYC).", "r²SCAN+U single point (64 atoms, 3×3×3 k-mesh, spin-polarised): 2.8 min on 16 vCPUs (AMD EPYC).", "r²SCAN+U search for the lowest filling of the orbitals, 2 runs (64 atoms, 4 k-points, spin-polarised, light settings): 8.2 to 12 min each on 16 vCPUs.", "r²SCAN+U search for the lowest filling of the orbitals (64 atoms, 4 k-points, spin-polarised, light settings): 46 s on 4 vCPUs (Intel Xeon).", "r²SCAN+U single point, 15 runs: from 9 s (64 atoms, 18 k-points, light settings) to 58 s (128 atoms, 8 k-points, spin-polarised, light settings) on 16 vCPUs, summing to 6.4 min.", "r²SCAN+U relaxation, 6 runs (spin-polarised): from 73 s (64 atoms, 16 k-points, 3 steps) to 2.4 min (64 atoms, 16 k-points, 9 steps) on 16 vCPUs, summing to 10 min.", "r²SCAN+U single point with band energies, 2 runs (64 atoms, 96 k-points, spin-polarised): 68 s (bands at 47 k-points) and 79 s (bands at 20 k-points) on 16 vCPUs.", "Together these used 11 vCPU-hours."]}}